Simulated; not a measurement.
{"series": "B in the voids of amorphous equal alloys of Ta", "what_changes": "the other metal", "about": "These values are gathered from the members' own records, and the series may have further members that aren't given here. A pair of members is compared in the methods that have both. The methods disagree on it if two put it in opposite orders, each by more than any stated margin, and it's otherwise too close to tell if one is within that margin. Signs are counted likewise. A percentage is null where the mean size is within the margin. Agreement between methods doesn't show that they're right.", "quantities": [{"quantity": "the mean solution energy of an extra atom that was put into a void, against its element, in eV", "methods_and_checks": ["Plane-wave PAW DFT, on paths that a learned potential proposed, in cells of 100 to 120 atoms that learned potentials quenched. The other methods are single points on them, and PBEsol's and RPBE's are scaled to their own volumes. This missed its check. In 16 scored cases in glasses of metals alone, the main method's mean barrier was on average 48% from the measured activation energy of diffusion (Hahn et al., 1987; Dörner and Mehrer, 1991; Sharma et al., 1994; Faupel et al., 2003; Rigoni et al., 2024), and too low in all, where our mark was 20%. So these single hops' barriers and rates shouldn't be taken for those of long-range diffusion. Changes between guests in one glass were off by a mean of 0.18 eV, or 65% of their measured size, and 8 of the 8 over 0.3 eV had the right sign. Ag's mean barrier in CuZr was 32% over a doubtful measurement that we had set aside beforehand. No solution energy was checked. Sites differ, so in nitrides and carbides a case's mean solution energy has a standard error of about 0.24 eV (34% of its typical size), and its mean barrier one of 0.23 eV (18%). In other hosts those are 0.16 eV (26%) and 0.18 eV (16%)."], "members": [{"member": "amorphous Co₅₀Ta₅₀"}, {"member": "amorphous Ni₅₀Ta₅₀", "r²SCAN": -0.99, "PBEsol": -0.98, "RPBE": -0.9}, {"member": "amorphous Cu₅₀Ta₅₀", "r²SCAN": -0.59, "PBEsol": -0.59, "RPBE": -0.44}, {"member": "amorphous Ru₅₀Ta₅₀", "r²SCAN": -1.14, "PBEsol": -1.2, "RPBE": -1.07}]}, {"quantity": "the mean barrier of the lowest single hop that was found from where it came to rest, in eV", "methods_and_checks": ["Plane-wave PAW DFT, on paths that a learned potential proposed, in cells of 100 to 120 atoms that learned potentials quenched. The other methods are single points on them, and PBEsol's and RPBE's are scaled to their own volumes. This missed its check. In 16 scored cases in glasses of metals alone, the main method's mean barrier was on average 48% from the measured activation energy of diffusion (Hahn et al., 1987; Dörner and Mehrer, 1991; Sharma et al., 1994; Faupel et al., 2003; Rigoni et al., 2024), and too low in all, where our mark was 20%. So these single hops' barriers and rates shouldn't be taken for those of long-range diffusion. Changes between guests in one glass were off by a mean of 0.18 eV, or 65% of their measured size, and 8 of the 8 over 0.3 eV had the right sign. Ag's mean barrier in CuZr was 32% over a doubtful measurement that we had set aside beforehand. No solution energy was checked. Sites differ, so in nitrides and carbides a case's mean solution energy has a standard error of about 0.24 eV (34% of its typical size), and its mean barrier one of 0.23 eV (18%). In other hosts those are 0.16 eV (26%) and 0.18 eV (16%)."], "members": [{"member": "amorphous Co₅₀Ta₅₀"}, {"member": "amorphous Ni₅₀Ta₅₀", "r²SCAN": 1.09, "PBEsol": 1.1, "RPBE": 1.06}, {"member": "amorphous Cu₅₀Ta₅₀", "r²SCAN": 0.91, "PBEsol": 0.91, "RPBE": 0.82}, {"member": "amorphous Ru₅₀Ta₅₀", "r²SCAN": 1.13, "PBEsol": 1.16, "RPBE": 1.04}]}, {"quantity": "the mean energy at that hop's top, against the guest's element, in eV", "methods_and_checks": ["Plane-wave PAW DFT, on paths that a learned potential proposed, in cells of 100 to 120 atoms that learned potentials quenched. The other methods are single points on them, and PBEsol's and RPBE's are scaled to their own volumes. This missed its check. In 16 scored cases in glasses of metals alone, the main method's mean barrier was on average 48% from the measured activation energy of diffusion (Hahn et al., 1987; Dörner and Mehrer, 1991; Sharma et al., 1994; Faupel et al., 2003; Rigoni et al., 2024), and too low in all, where our mark was 20%. So these single hops' barriers and rates shouldn't be taken for those of long-range diffusion. Changes between guests in one glass were off by a mean of 0.18 eV, or 65% of their measured size, and 8 of the 8 over 0.3 eV had the right sign. Ag's mean barrier in CuZr was 32% over a doubtful measurement that we had set aside beforehand. No solution energy was checked. Sites differ, so in nitrides and carbides a case's mean solution energy has a standard error of about 0.24 eV (34% of its typical size), and its mean barrier one of 0.23 eV (18%). In other hosts those are 0.16 eV (26%) and 0.18 eV (16%)."], "members": [{"member": "amorphous Co₅₀Ta₅₀"}, {"member": "amorphous Ni₅₀Ta₅₀", "r²SCAN": 0.1, "PBEsol": 0.12, "RPBE": 0.16}, {"member": "amorphous Cu₅₀Ta₅₀", "r²SCAN": 0.32, "PBEsol": 0.32, "RPBE": 0.37}, {"member": "amorphous Ru₅₀Ta₅₀", "r²SCAN": -0.01, "PBEsol": -0.04, "RPBE": -0.02}]}]}